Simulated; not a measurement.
{"formula": "Mg7Ag", "space_group": "Fm-3m", "property": "orbital make-up of the electronic states", "method": {"name": "r²SCAN, with Löwdin's projections of the states", "program": "our DFT code", "known_error": "In our tests on 61 crystals, our DFT code and VASP agreed within 0.05 eV on a centre and 1 point on a share nine times in ten, but another choice of orbitals often changes a share by 10 to 60% of itself, and typically moves a centre by 0.1 eV, or by 0.3 for an early metal's d and 0.7 for a metal's p."}, "notes": ["Our DFT code projects the states on free atoms' orbitals, made orthogonal by Löwdin's method, and our own script averages over energy, so counts and shares are approximate.", "A shell's centre is the mean energy of the middle 80% of its filled states, over all its element's atoms, and its marks are the means around their 10% and 90% points. Its count includes its share of the bonds, so a formally empty shell has one too.", "Energies are from the Fermi level, and states are counted down to −12 eV. A shell may have gaps between its marks, so its centre is a mean and needn't be a level. Weight in a distant band can pull a mark far out, and the centre too.", "Densities of states are of both spins, and are converged to about 5%, except beside narrow peaks and in dips. Those at the Fermi level are averaged over about 0.1 eV, so beside a steep edge they take in its tail."], "caution": "Some of these results are doubtful; see the notes after them.", "structure": {"cell": {"a": 8.802}, "sites": [["Mg", "4a", 0, 0, 0], ["Mg", "24d", 0, 0.25, 0.25], ["Ag", "4b", 0.5, 0.5, 0.5]], "relaxed_in": "r²SCAN", "starting_structure": "a calculated one from the Alexandria database"}, "values": {"filled_shells": {"Ag 4d": {"electrons_per_atom": 9.9, "centre_eV": -5.11, "lower_mark_eV": -5.3, "upper_mark_eV": -4.6}}, "states_at_the_fermi_level_per_eV_per_atom": 0.46, "mean_states_per_eV_per_atom_in_ranges_from_the_fermi_level": {"−1.5 to 0 eV": 0.35, "−0.3 to 0 eV": 0.37, "0 to 0.3 eV": 0.44, "0 to 1.5 eV": 0.4}, "shares_at_the_fermi_level_percent": {"Ag 4d": 1, "the rest": 99}, "states_at_the_fermi_level_per_eV_per_atom_of_its_element": {"Ag 4d": 0.04}}, "ground_state": {"method": "r²SCAN", "program": "our DFT code", "energy_above_hull_meV_per_atom": 62, "magnetic_order": "none"}, "notes_on_the_results": {"notes": ["Within 1.5 eV of the Fermi level the density of states, per eV and atom and averaged over about 0.1 eV, is highest (0.47) at +0.10 eV. Within 1.5 eV of the Fermi level it is lowest (0.30) at −0.85 eV.", "The rest of the states lies in shells that aren't named, such as most elements' outer s, or in no orbital, as between the atoms. At the Fermi level it is so large that the named shells are a poor description. Most metals' empty p shells aren't projected on, so their neighbours' counts and shares take in part of that weight.", "The remaining notes are on the crystal's structure and ground state.", "Another structure of this formula, one from Alexandria in space group I4/mmm, lies 14 meV per atom below the crystal."]}, "run_times": {"this_property": ["Our DFT code, r²SCAN single point with density of states (8 atoms, 7×7×7 k-mesh, 13×13×13 k-mesh for the density of states): 13 s on 4 vCPUs (AMD EPYC)."]}}